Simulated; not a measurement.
{"formula": "Tl2Ag2PuSe4", "space_group": "C2/m", "property": "band gap", "method": {"name": "HSE06, without phonons or spin–orbit coupling", "program": "dft", "known_error": "We have no test on such magnets, and in our tests on four magnetic dioxides of actinides HSE06 missed the measured gap by 0.3 eV on average."}, "notes": ["Whether the gap is direct is judged in the zone of the magnetic cell, which is twice as large as the crystal's primitive cell and folds its bands.", "Spin–orbit coupling, which is left out, may narrow or close this gap.", "In our tests on 202 insulators with thallium, it took 0.15 eV off the gap in the median, and up to 1.0.", "The remaining notes are on the crystal's structure and ground state.", "A partly filled 5f shell has several states in r²SCAN, and a calculation can end in one that is up to 0.1 eV per atom above the lowest, with another gap and another ranking of the magnetic orders.", "r²SCAN puts the filled 5f levels of plutonium too high and the empty ones too low, so the real gap may be much wider than r²SCAN's.", "r²SCAN+rVV10 can choose the wrong magnetic order, or give one to a crystal that really has none."], "caution": "The crystal's structure or ground state is in some doubt; see the notes after the results.", "values": {"band_gap_eV": 0.88, "gap_type": "indirect", "least_direct_gap_eV": 1.03, "band_gap_with_spin_orbit_eV": null}, "structure": {"cell": {"a": 15.292, "b": 4.209, "c": 7.825, "beta": 111.23}, "sites": [["Tl", "4i", 0.1348, 0, 0.5733], ["Ag", "4i", 0.3182, 0, 0.0184], ["Pu", "2a", 0, 0, 0], ["Se", "4i", 0.1966, 0, 0.2061], ["Se", "4i", 0.4928, 0, 0.243]], "relaxed_in": "r²SCAN+rVV10", "starting_structure": "a calculated one from the Alexandria database"}, "ground_state": {"method": "r²SCAN+rVV10", "program": "dft", "energy_above_hull_meV_per_atom": 0, "band_gap_eV": 0.43, "band_gap_with_spin_orbit_eV": 0.35, "magnetic_order": "antiferromagnetic", "kind_of_order_is_decided_in_this_method": false}, "notes_on_the_results": {"notes": ["HSE06 with spin–orbit coupling isn't set up here for magnets. The change that the coupling makes in r²SCAN+rVV10 would leave a gap of 0.80 eV, but what it does to this partly filled shell there needn't hold in HSE06.", "The remaining notes are on the crystal's structure and ground state.", "The ground state's moments on plutonium are the spins alone, without the orbital moments that spin–orbit coupling brings. The real moments on plutonium, and their order, may be quite different, or they may vanish.", "Against the structure on which the magnetic orders were first compared, the lowest one's relaxation strains the crystal by up to 1.9% and shifts atoms by up to 0.05 Å.", "The ground state's band edges weren't searched for again with spin–orbit coupling, so its gap with that may be too wide.", "A run with spin–orbit coupling can settle in several states, so it was started both afresh and from the saved density of a run without the coupling. The start from the density gives the values with the coupling, since it ended 46 meV per Pu atom below the fresh start, which had a gap of 0.27 eV. These starts can't rule out a still lower state. Each run that read the density was on the DFT code, and its time includes a repeat of the run that saved it.", "The magnetic order is undecided, since the states that were compared may fill their orbitals differently."]}, "run_times": {"this_property": ["HSE06 single point with band energies, 2 runs (18 atoms, 3×3×3 k-mesh, bands at 9 k-points, spin-polarised): 20 to 32 min each on 32 vCPUs (Intel Xeon).", "PBEsol+U single point, 2 runs (18 atoms, 8 k-points, spin-polarised): 57 s to 2.1 min each on 4 vCPUs (Intel Xeon).", "PBEsol+U search for the lowest filling of the orbitals (18 atoms, 8 k-points, spin-polarised, light settings): 7.6 min on 4 vCPUs (Intel Xeon).", "Together these used 28 vCPU-hours."]}}